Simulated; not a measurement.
{"formula": "Ca2Ag6Al3", "space_group": "R-3c", "property": "electric field gradients and quadrupole couplings", "method": {"name": "r²SCAN", "program": "dft", "known_error": "In our tests on 74 crystals, 83 quadrupole couplings of various elements lay typically 10% from the measured ones, and within 25% four times in five, though small ones can be far off."}, "notes": ["The gradients are for atoms at rest. Vzz is the tensor's principal value of largest size. A coupling is the size of eQVzz/h, for the isotope's tabulated quadrupole moment Q (Stone, IAEA, INDC(NDS)-0833, 2021)."], "caution": "Some of these results are doubtful; see the notes after them.", "structure": {"cell": {"a": 8.326, "c": 22.137}, "sites": [["Ca", "12c", 0, 0, 0.0911], ["Ag", "36f", 0.015, 0.3687, 0.3493], ["Al", "18e", 0.1932, 0, 0.25]], "relaxed_in": "r²SCAN", "starting_structure": "a guess, made by putting other elements into another crystal's structure, and relaxing or resizing it with learned potentials"}, "values": {"sites": {"Ca": {"Vzz_1e21_V_per_m2": 0.91, "asymmetry": 0.0, "isotope": "43Ca", "quadrupole_coupling_size_MHz": 0.903, "highest_NQR_line_MHz": 0.193}, "Ag": {"Vzz_1e21_V_per_m2": 8.95, "asymmetry": 0.74}, "Al": {"Vzz_1e21_V_per_m2": -1.35, "asymmetry": 0.49, "Vzz_axis": "at 50° to its shortest bond (to Ag)", "isotope": "27Al", "quadrupole_coupling_size_MHz": 4.79, "highest_NQR_line_MHz": 1.38}}}, "ground_state": {"method": "r²SCAN", "program": "dft", "energy_above_hull_meV_per_atom": 0, "magnetic_order": "none"}, "notes_on_the_results": {"notes": ["By Löwdin's projections, Al's p orbital along the axis of Vzz holds 1.01 electrons, and the two across it 0.90 each on average. These counts move charge from anions to cations, so they compare only between sites with like neighbours, and to about 0.03 electron. In our tests an imbalance of under 0.2 electron followed the gradient poorly.", "At Ca and Ag, a coarser mesh of k-points may change the gradient by up to a quarter, or by 0.04 × 10²¹ V/m² where it is small."]}, "run_times": {"this_property": ["r²SCAN single point with electric field gradients, 2 runs (22 atoms): 18 s (6×6×6 k-mesh) and 30 s (448 k-points) on 16 vCPUs (Intel Xeon).", "r²SCAN single point (22 atoms, 6×6×6 k-mesh): 13 s on 16 vCPUs (AMD EPYC).", "Together these used 16 vCPU-minutes."]}}